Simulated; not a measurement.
{"formula": "C15H12N4O4S", "space_group": "P-1", "property": "effective masses", "method": {"name": "r²SCAN+rVV10 without spin–orbit coupling or phonons, as the bare bands' conductivity masses, averaged over each edge's carriers at 300 K", "program": "The DFT code and BoltzTraP2 26.3.1"}, "notes": ["A carrier's mass is the harmonic mean over directions.", "The distance to the next band is the least at one k-point, among the states within 0.1 eV of the edge.", "A density-of-states mass gives the effective density of states at 300 K, and can lie under the conductivity mass where a band isn't parabolic.", "Values are capped at 50 mₑ. A heavier mass is only rough, and the interpolation's noise can make it far too light.", "Coordinates of k are in the reciprocal axes of the conventional cell.", "The remaining notes are on the crystal's structure and ground state.", "In a crystal of molecules, the gap in r²SCAN+rVV10 was typically 35 to 45% narrower than by G₀W₀ in our tests."], "structure": {"cell": {"a": 6.829, "b": 9.736, "c": 11.735, "alpha": 102.75, "beta": 98.2, "gamma": 104.11}, "sites": [["C", "2i", 0.015, 0.23, 0.2095], ["C", "2i", 0.0237, 0.2735, 0.1063], ["C", "2i", 0.1734, 0.4474, 0.6992], ["C", "2i", 0.1925, 0.9474, 0.9665], ["C", "2i", 0.197, 0.4448, 0.819], ["C", "2i", 0.2195, 0.899, 0.3697], ["C", "2i", 0.2731, 0.8872, 0.4846], ["C", "2i", 0.2843, 0.5659, 0.6662], ["C", "2i", 0.302, 0.8279, 0.2803], ["C", "2i", 0.333, 0.5633, 0.9046], ["C", "2i", 0.4226, 0.1922, 0.0258], ["C", "2i", 0.4218, 0.6883, 0.7525], ["C", "2i", 0.4349, 0.7473, 0.309], ["C", "2i", 0.4461, 0.6864, 0.8743], ["C", "2i", 0.48, 0.7402, 0.426], ["H", "2i", 0.1149, 0.3793, 0.102], ["H", "2i", 0.0686, 0.3554, 0.6301], ["H", "2i", 0.1173, 0.9645, 0.3513], ["H", "2i", 0.112, 0.3506, 0.8441], ["H", "2i", 0.215, 0.9412, 0.558], ["H", "2i", 0.2614, 0.8331, 0.1889], ["H", "2i", 0.2668, 0.5644, 0.5726], ["H", "2i", 0.3409, 0.065, 0.1402], ["H", "2i", 0.3551, 0.5659, 0.9984], ["H", "2i", 0.4178, 0.3212, 0.5463], ["H", "2i", 0.4663, 0.8033, 0.6277], ["H", "2i", 0.5029, 0.6913, 0.2419], ["O", "2i", 0.0862, 0.2508, 0.4074], ["O", "2i", 0.2364, 0.434, 0.3418], ["O", "2i", 0.4015, 0.1968, 0.9209], ["O", "2i", 0.4732, 0.1964, 0.2786], ["N", "2i", 0.0937, 0.8274, 0.9934], ["N", "2i", 0.1194, 0.3102, 0.3258], ["N", "2i", 0.32, 0.0652, 0.0519], ["N", "2i", 0.4006, 0.8092, 0.5116], ["S", "2i", 0.148, 0.9458, 0.8168]], "relaxed_in": "r²SCAN+rVV10", "starting_structure": "a measured one from the Crystallography Open Database"}, "values": {"electron_mass_mₑ": 47, "electron_masses_by_direction_mₑ": {"at 10° from [011]": 24, "at 18° from the normal to the bc plane": "over 50", "at 13° from [11−1]": "over 50"}, "electron_density_of_states_mass_mₑ": 15, "effective_density_of_conduction_states_at_300_K_per_cm3": 1.4e+21, "conduction_bottom_at": "near k = (0.27, 0.06, −0.08)", "distance_to_the_next_conduction_band_eV": 0.06, "hole_mass_mₑ": 40, "hole_masses_by_direction_mₑ": {"at 25° from the normal to the bc plane": 21, "at 7° from [1−10]": 40, "at 2° from the normal to the ab plane": "over 50"}, "hole_density_of_states_mass_mₑ": 14, "effective_density_of_valence_states_at_300_K_per_cm3": 1.4e+21, "valence_top_at": "zone-boundary point k = (−0.5, 0.5, 0.5)", "distance_to_the_next_valence_band_eV": 0.01}, "ground_state": {"method": "r²SCAN+rVV10", "program": "dft", "energy_above_hull_meV_per_atom": 317, "magnetic_order": "none"}, "notes_on_the_results": {"notes": ["The conduction band comes within 0.02 eV of its bottom at a point near k = (0.43, 0.24, −0.32) too.", "Electrons, whose edge lies at a point near k = (0.27, 0.06, −0.08): 24.0 mₑ at 10° from [011], 70 at 18° from the normal to the bc plane and 130 at 13° from [11−1], with a harmonic mean of 47.0. Their band comes within 0.02 eV of that edge at a point near k = (0.43, 0.24, −0.32), where the gap counts as direct. Their density-of-states mass, with all bands and valleys, is 14.6 mₑ. At the edge's own wavevector, the next band lies 0.18 eV higher. Among the states within 0.1 eV of the edge, that vertical distance falls to about 0.06 eV.", "The valence band comes within 0.02 eV of its top at a point near k = (0.43, 0.24, −0.32) too.", "Holes, whose edge lies at the zone-boundary point k = (−0.5, 0.5, 0.5): 21.3 mₑ at 25° from the normal to the bc plane, 40.5 at 7° from [1−10] and 390 at 2° from the normal to the ab plane, with a harmonic mean of 40.4. Their band comes within 0.02 eV of that edge at a point near k = (0.43, 0.24, −0.32), where the gap counts as direct. Their density-of-states mass, with all bands and valleys, is 14.3 mₑ. At the edge's own wavevector, the next band lies 0.14 eV lower. Among the states within 0.1 eV of the edge, that vertical distance falls to about 0.01 eV.", "The remaining notes are on the crystal's structure and ground state.", "Its volume ends 5% smaller than in the measured structure from which it began. The calculation leaves out thermal and zero-point expansion."], "on_the_method": {"known_error": "We have no test on crystals of molecules or on bands as narrow as its electrons' and holes', whose masses depend strongly on the functional, and whose real carriers often hop as small polarons."}}, "run_times": {"this_property": ["r²SCAN+rVV10 single point with band energies, 5 runs (72 atoms, 18 k-points): from 23 s (bands at 2 k-points) to 3.4 min (bands at 320 k-points) on 16 vCPUs (Intel Xeon), summing to 8.7 min.", "BoltzTraP2, band interpolation and Boltzmann transport (72 atoms, 5 bands, 163 irreducible k-points): 3 s on 4 vCPUs (AMD EPYC).", "Together these used 2.3 vCPU-hours."]}}